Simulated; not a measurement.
{"material": "amorphous Ge₄₇In₁₉Se₃₄", "nominal_atomic_percent": {"Ge": 47.0, "In": 19.0, "Se": 34.0}, "how_its_cells_were_made": "A learned potential (a NEP) cooled 6 melts of about 100 atoms (starting temperature 1200 K) at 0.7 K/ps, under 0.3 GPa, and another, PET-MAD, annealed them. VASP, in r²SCAN+rVV10 without spin, then relaxed each glass's atoms and volume at 0 K. The melts were cooled under a load, which was chosen to bring six trial glasses near their measured densities. So fast a quench leaves more disorder than a real glass has, and the composition may really crystallise or unmix.", "cell": "Number 2 of 6. One cell's values scatter about the glass's.", "atoms_in_the_cell": {"Ge": 48, "In": 20, "Se": 35}, "structure": {"method": "A learned potential's quench, last relaxed in r²SCAN+rVV10 by our DFT code.", "cubic_cell_side_angstrom": 13.824, "positions_angstrom": {"Ge": [[2.6, 5.28, 4.08], [12.25, 1.92, 5.87], [4.12, 0.96, 5.79], [10.42, 4.93, 1.85], [0.16, 1.79, 2.18], [1.67, 3.0, 3.69], [6.09, 4.3, 6.17], [10.99, 3.98, 6.38], [2.65, 9.51, 0.23], [7.52, 10.01, 8.14], [4.91, 4.36, 4.0], [0.82, 2.46, 5.98], [8.79, 13.38, 4.69], [1.72, 5.79, 6.34], [9.31, 2.93, 2.95], [10.14, 6.08, 13.52], [2.35, 3.67, 7.43], [7.76, 6.76, 13.19], [5.67, 0.72, 9.73], [5.51, 9.12, 9.38], [1.27, 4.27, 9.58], [10.09, 0.55, 2.88], [3.99, 2.11, 3.66], [6.58, 13.06, 3.6], [7.61, 2.62, 13.04], [5.58, 1.06, 2.18], [2.9, 0.71, 12.76], [1.83, 0.3, 6.17], [7.11, 7.39, 5.42], [6.75, 4.71, 12.15], [12.44, 8.97, 2.08], [12.37, 0.73, 3.75], [4.89, 13.72, 0.13], [13.43, 6.04, 9.92], [4.75, 2.6, 7.66], [9.7, 8.87, 8.12], [11.97, 8.8, 11.73], [7.25, 2.77, 1.66], [8.65, 3.64, 5.35], [0.44, 12.96, 4.5], [11.02, 8.4, 0.12], [10.52, 7.62, 10.1], [2.71, 7.43, 2.91], [0.31, 7.52, 11.73], [10.14, 0.67, 10.88], [0.95, 8.52, 1.65], [6.52, 0.51, 12.18], [0.13, 11.9, 0.72]], "In": [[0.53, 10.66, 8.15], [9.38, 10.27, 4.07], [4.81, 7.8, 11.77], [0.53, 6.29, 0.3], [9.26, 5.48, 9.18], [3.91, 12.47, 9.74], [10.31, 12.54, 0.88], [10.03, 12.41, 6.88], [12.87, 5.97, 6.21], [4.14, 4.38, 12.19], [4.17, 11.48, 1.27], [0.93, 2.29, 13.53], [8.54, 10.58, 11.63], [3.3, 11.11, 3.97], [11.93, 7.26, 4.0], [8.28, 1.75, 9.15], [13.0, 13.39, 10.64], [6.94, 7.91, 2.09], [3.38, 7.76, 6.81], [11.64, 4.84, 11.58]], "Se": [[13.69, 2.84, 11.18], [10.77, 3.36, 8.72], [12.22, 11.31, 2.5], [4.24, 8.59, 4.38], [12.48, 13.59, 13.54], [2.08, 12.56, 11.73], [3.79, 2.03, 10.87], [0.9, 10.66, 5.1], [8.13, 7.96, 11.04], [1.66, 13.42, 8.43], [9.46, 6.46, 3.44], [7.06, 9.85, 5.81], [8.02, 1.43, 6.23], [8.17, 12.25, 8.73], [12.85, 7.6, 8.27], [9.26, 6.85, 6.84], [6.68, 11.08, 2.28], [2.07, 9.16, 11.67], [9.23, 10.0, 0.44], [1.56, 13.52, 2.28], [10.03, 2.54, 12.54], [4.05, 7.54, 0.85], [5.75, 6.5, 7.35], [7.03, 4.29, 9.74], [8.65, 13.14, 12.46], [11.15, 10.04, 6.6], [3.71, 10.15, 7.98], [2.43, 4.39, 0.38], [3.13, 5.68, 10.2], [11.2, 10.83, 10.76], [12.12, 0.04, 7.38], [5.68, 10.73, 11.31], [5.15, 12.6, 5.53], [12.82, 5.03, 2.23], [6.12, 4.89, 1.97]]}}, "density": {"method": "The volume that VASP's r²SCAN+rVV10 gave after the learned potential's quench.", "known_error": "It was about 4% under the measured density in 32 chalcogenide glasses and films.", "g_per_cm3": 5.37}, "thermal_conductivity": {"method": "Calculated by the harmonic theory of Allen and Feldman, in r²SCAN+rVV10 without spin, by our plane-wave PAW DFT code. That relaxed the cell's atoms again at its volume, to 0.003 eV/Å, and found its force constants by perturbation theory, at 300 eV and Γ. They were interpolated to 4×4×4 wavevectors. The long-ranged forces of the Born charges are left out in this cell, and the levels there are smeared by 0.05 eV. A mode's diffusivity sums its couplings to the others by the heat flux, and we gave that sum's delta function a Gaussian's standard deviation of 0.41 meV, which is four spacings of the lower half of the modes. The modes have Bose–Einstein statistics, and the structure is frozen at every temperature. Anharmonicity, the long free paths of sound waves, any electrons' heat and a film's interfaces are left out.", "known_error": "It usually reads low, and it failed its check on changes. For about 35 chalcogenide glasses and films at room temperature, it gave a median of about 0.75 of the measured value, and 0.6 to 1.15 for eight in ten. Most bulk selenides read about 0.7, as did Ge₂Sb₂Te₅, the best-measured film, while one laboratory's films and two Te-rich glasses mostly read high. It followed the changes among bulk Ge–Ga–Se glasses, but among like tellurides it did worse than assuming none. Other temperatures are unchecked, and many such glasses soften or crystallise below 600 K.", "at_300_k_w_per_m_k": 0.224, "along_x_y_and_z_at_300_k_w_per_m_k": [0.238, 0.227, 0.207], "by_temperature_w_per_m_k": {"100 K": 0.198, "150 K": 0.213, "200 K": 0.219, "250 K": 0.222, "300 K": 0.224, "400 K": 0.226, "500 K": 0.226, "600 K": 0.227}, "notes_on_the_results": {"cautions": ["Its response to a field was very uneven, or off by over 10% by the program's estimate, so it was run again without the field."]}}, "run_times": ["r²SCAN+rVV10 relaxation, perturbation theory with a field and Allen–Feldman sums in our DFT code (103 atoms): 1,132 s on 16 vCPUs (AMD EPYC).", "r²SCAN+rVV10 relaxation, perturbation theory and Allen–Feldman sums in our DFT code (103 atoms): 889 s on 16 vCPUs (AMD EPYC)."]}